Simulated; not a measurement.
{"step": "SiCl2F2* → SiCl2F* + F*", "face": "NbSi₂(10-12)", "about": "Part of a network of reactions for the thermal atomic layer deposition of NbSi2 on itself. The slab was cut from the crystal at rev-vdW-DF2's lattice (a = 4.810, c = 6.607 Å), and is 7.6 Å thick, with its lowest 52% of atoms held and Si outermost. In rev-vdW-DF2 it had the lowest surface energy, by only 1 to 3%, of 24 endings of 6 low-index faces that aren't polar, each in its smallest cell, at chemical potentials midway between those of the film's equilibria with its two neighbouring solids. In rev-vdW-DF2's tests of this slab with Cl, CO and an adatom, a finer k-mesh than the energies' moved an energy of adsorption by up to 0.006 eV (0.5%), a wider cell (where the site was the same) by 0.01 eV (1.0%), and more held layers by 0.03 eV (2.5%), where the percentages are of those energies' mean size.", "method": "Plane-wave PAW DFT in our DFT code. rev-vdW-DF2 made the structures and vibrations, from starts that learned potentials proposed, and r²SCAN+rVV10, optB88-vdW and RPBE are single points on those structures. optB88-vdW is close kin to rev-vdW-DF2, so their agreement shows little, and RPBE has no dispersion, so it binds large fragments too weakly. A star marks what is adsorbed. Each fragment is alone in its cell on a clean face, where a film that grows is crowded and rough. Energies are electronic, with no zero-point energy unless they say so. The slab is Nb27Si60, with its lowest 45 atoms held, in a cell of 1.53 nm² by 25 Å, with a dipole correction. Its k-mesh is 2×2 shifted for structures and 3×3 shifted for energies, which are extrapolated from a Gaussian smearing of 0.2 eV. Each energy had a search for lower electronic states. rev-vdW-DF2's also tested for a magnet, and the other methods have spin only where it found one. Wavenumbers are with the slab held still, so by the reduced mass the stretch of a bond to one of its atoms is too low, by up to about half where that atom is much the lighter. Reactants and products are each at their lowest found, and apart, from runs that aren't among those timed here. For a metal complex that any cycle doses, a whole silane, H2, O2, O3 and N2O, that is only among the forms in which it lands from the gas. Free molecules and solids were relaxed in rev-vdW-DF2 too, in cells and meshes of their own, and each method has one cutoff for them and the slab. Atoms count as bonded within 1.22 times the sum of their covalent radii plus 0.1 Å, and hollows of different stacking aren't told apart.", "search": "The learned potential PET-MAD began 18 scans and 40 guesses with the bonds half made, and refined the lowest, which it also tried at 24 other places. Another learned potential climbed from 32 copies of the lowest tops. DFT tried 3 of the lowest paths, and a lower one may exist. Moves between sites and conformers are taken to be faster than the step. One calculator jumped between all these structures, which is the likely cause of any warning on its trajectory's energy.", "known_errors": ["Against 15 barriers of small molecules on Ru, Rh, Ir and NiAl, derived from measurements (three are those of functionals that match molecular beams, one of them RPBE), the mean absolute error was 0.41 eV (46% of the mean size) in rev-vdW-DF2, 0.50 (55%) in r²SCAN+rVV10, 0.35 (39%) in optB88-vdW and 0.16 (18%) in RPBE. On average rev-vdW-DF2 put the 7 from the gas 0.56 eV (77%) too low, the 5 splittings on the surface 0.29 eV (31%) too low and the 3 recombinations 0.28 eV (22%) too high. In rev-vdW-DF2, 29 differences between them of over 0.2 eV (0.87 on average) were 58% off, and 86% had the right sign. So rev-vdW-DF2 missed our pass mark (0.2 eV and 25%, with differences under 50% off and 85% right in sign). RPBE met it. Trends between faces are barely tested. No measured case had a halogen, a precursor or a large ligand, or was on Mo or a silicide.", "A random 162 steps were searched again on PET-MAD alone, about three times as hard and from another seed. In rev-vdW-DF2 its top was over 0.1 eV lower (about 14% of a typical barrier) in 24, and that much higher in 11. Only 10 of the lower ones were converged saddles that lead to the products, and those were at most 0.5 eV lower.", "As a test of the program alone, VASP made r²SCAN+rVV10 single points on the same structures for 1099 steps of smaller fragments without spin. Its barriers differed from our DFT code's by a mean 0.004 eV (0.6% of their mean size), and by at most 0.03."], "outcome": "The top is a saddle that was converged on DFT's forces, with a negative curvature along its mode. DFT relaxations from its two sides gave the structures before and after it. Those could stop at 0.05 eV/Å, so either may be a shelf and no true minimum.", "top_above_the_reactants_eV": {"rev-vdW-DF2": 0.88, "r²SCAN+rVV10": 0.92, "optB88-vdW": 0.9, "RPBE": 1.07, "range": "0.19 eV, 20% of their mean size (0.04 eV without RPBE)"}, "top_above_the_free_molecule_eV": {"rev-vdW-DF2": 0.56, "r²SCAN+rVV10": 0.58, "optB88-vdW": 0.48, "RPBE": 1.24, "range": "0.76 eV, 106% of their mean size (0.10 eV without RPBE)", "signs": "agree"}, "reaction_energy_eV": {"rev-vdW-DF2": -0.48, "r²SCAN+rVV10": -0.39, "optB88-vdW": -0.39, "RPBE": 0.04, "range": "0.52 eV, 160% of their mean size (0.09 eV without RPBE)", "signs": "differ, but only by RPBE's"}, "rates": {"about": "By transition-state theory, at kT/h over the highest in free energy of the top and the two sides, with no tunnelling, diffusion or count of equivalent paths. Where two fragments meet, a constant is per site, and is to be multiplied by both coverages. The adsorbate's atoms vibrate harmonically on a rigid slab, with imaginary modes and those under 50 cm⁻¹ raised to that, which understates the entropy of what is loosely bound.", "°C": [200, 300, 400], "forward": {"rev-vdW-DF2_zero_point_change_to_the_top_eV": -0.04, "rev-vdW-DF2_prefactor_over_the_top_at_300_°C_per_s": "8.6e+11", "log10_rate_constant_per_s": {"rev-vdW-DF2": [2.9, 4.5, 5.6], "r²SCAN+rVV10": [2.5, 4.2, 5.3], "optB88-vdW": [2.7, 4.3, 5.5], "RPBE": [0.9, 2.9, 4.2], "range": [2.0, 1.6, 1.4], "range_without_RPBE": [0.4, 0.3, 0.3]}}, "backward": {"rev-vdW-DF2_zero_point_change_to_the_top_eV": 0.01, "rev-vdW-DF2_prefactor_over_the_top_at_300_°C_per_s": "4.3e+12", "log10_rate_constant_per_s": {"rev-vdW-DF2": [-2.0, 0.6, 2.3], "r²SCAN+rVV10": [-1.4, 1.0, 2.7], "optB88-vdW": [-1.2, 1.2, 2.9], "RPBE": [1.6, 3.5, 4.8], "range": [3.6, 2.9, 2.5], "range_without_RPBE": [0.8, 0.6, 0.6]}}, "from_the_gas": {"about": "Of an ideal gas that is trapped at every collision, and then either leaves or takes this step, on 15 sites a nm².", "collisions_per_site_and_s_at_10_Pa": [6900.0, 6300.0, 5800.0], "log10_chance_per_collision": {"rev-vdW-DF2": [-10.3, -9.1, -8.2], "r²SCAN+rVV10": [-10.5, -9.3, -8.4], "optB88-vdW": [-9.5, -8.4, -7.6], "RPBE": [-17.6, -15.1, -13.3], "range": [8.1, 6.7, 5.7], "range_without_RPBE": [1.0, 0.9, 0.8]}}}, "in_rev-vdW-DF2": {"apart": {"SiCl2F2*": "no bond to the slab", "F*": "F to 1 Nb and 1 Si", "SiCl2F*": "Si to 1 Nb; Cl to 1 Nb"}, "along_the_path": {"before": {"eV_against_the_top_on_the_structures_mesh": -0.77, "parting_F1–Si2_Å": 1.58, "bonded": "no bond to the slab"}, "top": {"eV_against_the_top_on_the_structures_mesh": 0.0, "parting_F1–Si2_Å": 1.73, "bonded": "F to 1 Nb; Si to 1 Si"}, "after": {"eV_against_the_top_on_the_structures_mesh": -0.36, "parting_F1–Si2_Å": 3.27, "bonded": "F to 1 Nb; Si to 1 Si"}}, "at_the_top": {"bonds_to_the_slab_Å": {"F1–Nb(s)": [2.34], "Si2–Si(s)": [2.66]}, "own_bonds_Å": {"F1–Si2": 1.73, "Si2–F3": 1.63, "Si2–Cl4": 2.06, "Si2–Cl5": 2.07}, "bader_charge_e": -0.38, "bader_charges_e": {"F1": -0.88, "Si2": 2.81, "F3": -0.86, "Cl4": -0.73, "Cl5": -0.72}, "work_function_eV": {"clean": 4.98, "with_it": 5.48}, "d_band_centre_of_the_bonded_atoms_when_clean_eV": 0.64, "largest_move_of_a_slab_atom_Å": 0.07, "wavenumbers_cm-1": "79i 11 34 51 55 128 145 220 227 276 332 422 515 561 801", "structure_Å": "F1 0.00 0.00 1.61; Si2 0.60 1.35 2.50; F3 0.76 2.97 2.67; Cl4 2.42 0.58 3.09; Cl5 -0.84 1.10 3.96; Nb(s) 0.12 -0.51 -0.67; Si(s) 1.08 1.96 -0.05"}}, "notes": ["SiCl2F2* is taken as it lands from the gas, with no full bond from its Si to the slab. A form with one may be much lower, and may be the one in which it lands on another face.", "In RPBE the reactant lies above the free molecule at this structure, so that method's rates here mean little."], "run_times": ["a search for a fragment's poses with the learned potential PET-MAD (92 atoms): 549 s on 16 vCPUs (AMD EPYC).", "a search for a step's saddles with the learned potential PET-MAD (92 atoms): 2,736 s on 16 vCPUs (AMD EPYC).", "rev-vdW-DF2 search for a saddle and its ends in our DFT code, with the learned potential PET-MAD choosing the steps, 2 runs (92 atoms): 922 to 1,030 s each on 16 vCPUs (AMD EPYC).", "rev-vdW-DF2 relaxation of a slab in our DFT code (87 atoms): 33 s on 16 vCPUs (AMD EPYC).", "rev-vdW-DF2 single point on a slab in our DFT code, with a search for lower electronic states, 3 runs (87 to 92 atoms): 16 to 272 s each on 16 vCPUs (AMD EPYC).", "r²SCAN+rVV10 single point on a slab in our DFT code, with a search for lower electronic states, 2 runs (87 to 92 atoms): 89 to 185 s each on 16 vCPUs (AMD EPYC).", "optB88-vdW single point on a slab in our DFT code, with a search for lower electronic states, 2 runs (87 to 92 atoms): 48 to 75 s each on 16 vCPUs (AMD EPYC).", "RPBE single point on a slab in our DFT code, with a search for lower electronic states, 2 runs (87 to 92 atoms): 24 to 71 s each on 16 vCPUs (AMD EPYC).", "searches for saddles and their ends with a learned potential, and not DFT (92 atoms): 15 s on one shared H100.", "rev-vdW-DF2 force constants of an adsorbate by finite differences in our DFT code (92 atoms): 712 s on 16 vCPUs (AMD EPYC)."]}